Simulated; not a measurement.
{"formula": "MnPd3", "space_group": "I4/mmm", "property": "dilute substitutional solute", "of": {"solute": "Si"}, "method": {"name": "r²SCAN supercell, relaxed in a fixed cell and corrected for its strain", "program": "dft", "known_error": "In pure non-magnetic metals, plain r²SCAN missed 22 measured heats of solution by 0.13 eV on average and up to 0.5, 32 changes of volume by 0.6 Å³ and up to 3.8, with transition metals' the worst, and 18 bindings with a vacancy by 0.07 eV and up to 0.2, and all three heats at saturation were 0.3 to 0.7 eV too high; no compound was checked; no magnet was checked in this functional."}, "notes": ["One atom of Si took the place of one of Pd or Mn in an antiferromagnetic supercell of 80 atoms that repeats every 8.7 Å, and the atoms were relaxed in the fixed cell. Each of four unlike sites was calculated.", "An element's sites are numbered in the order in which the structure lists them.", "The remaining notes are on the crystal's structure and ground state.", "r²SCAN can give a metal moments that are too large, or that the real one lacks, and can choose the wrong order."], "values": {"replaces": "Pd", "site": ["Pd", "4c", 0, 0.5, 0], "heat_of_solution_from_its_element_eV": -1.58, "chemical_potential_of_the_replaced_atom_for_that_heat_from_its_element_eV": -0.09, "heat_of_solution_at_saturation_eV": 0.57, "change_of_volume_Å3_per_solute_atom": -3.1}, "structure": {"cell": {"a": 3.897, "c": 15.654}, "sites": [["Mn", "4e", 0, 0, 0.1243], ["Pd", "4c", 0, 0.5, 0], ["Pd", "4d", 0, 0.5, 0.25], ["Pd", "4e", 0, 0, 0.3749]], "relaxed_in": "r²SCAN", "starting_structure": "a measured one from the Crystallography Open Database"}, "ground_state": {"method": "r²SCAN", "program": "dft", "energy_above_hull_meV_per_atom": 0, "magnetic_order": "antiferromagnetic"}, "notes_on_the_results": {"notes": ["Its heat of solution on Pd1 is −1.58 eV, counted from Si (space group Fd-3m), so dissolving it gives off heat. That is for the growth of the host that favours the solute most, with a chemical potential, counted from the element at 0 K, of −0.09 eV for Pd, in equilibrium with solid MnPd₂ from the Materials Project. The heat would be −1.35 eV on Pd3, −1.34 eV on Mn and −1.24 eV on Pd2, in the growth that favours each. So those differences needn't be site preferences. The Si prefers the site of Pd1 to that of Mn by 0.35 eV where the host is grown poorest in Pd, and the site of Pd1 to that of Mn by 0.21 eV where it is poorest in Mn. At saturation the heat on Pd1 is 0.57 eV, with chemical potentials, counted from the elements at 0 K, of −2.15 eV for Si and −0.09 eV for Pd, in equilibrium with solid MnPd₂ from the Materials Project and solid Pd₃Si from the Materials Project. The higher the heat at saturation, the less dissolves.", "With the Si on Pd1, relaxing moves the nearest atoms: 4 Mn by 0.12 Å outwards; 8 Pd by 0.14 Å inwards on average. The Si stays on the site, and as nearest neighbours has 8 Pd at 2.59 to 2.63 Å and 4 Mn at 2.87 Å. By the cell's stress and the host's bulk modulus, each atom of Si would shrink the crystal by 3.1 Å³, or 21% of a mean atom's volume. The Si itself has next to no moment. The cell has a net moment of 2.00 μB.", "On Pd3 the Si would change the volume by −2.9 Å³, and has 8 Pd at 2.60 to 2.65 Å and 4 Mn at 2.86 Å. On Mn it would change the volume by −2.8 Å³, and has 12 Pd at 2.64 to 2.81 Å. On Pd2 it would change the volume by −3.2 Å³, and has 8 Pd at 2.65 Å and 4 Mn at 2.85 Å.", "No site between the atoms was calculated. Each cell was relaxed again after the Si had been pushed 0.3 Å off its place, so that no symmetry could hold it. That gained no more than 0.02 eV. A lower form may still have been missed. Zero-point motion and the entropy of vibrations are left out."]}, "run_times": {"this_property": ["Choice of a supercell: 2 s on 16 vCPUs (AMD EPYC).", "r²SCAN single point (16 atoms, 700 k-points, spin-polarised): 3.2 min on 16 vCPUs (AMD EPYC).", "r²SCAN single point, 3 runs (spin-polarised): from 3.3 min (16 atoms, 700 k-points) to 13 min (80 atoms, 140 k-points) on 16 vCPUs (AMD EPYC), summing to 20 min.", "r²SCAN single point, 3 runs (80 atoms, 140 k-points, spin-polarised): 15 to 16 min each on 32 vCPUs (Intel Xeon), summing to 47 min.", "r²SCAN relaxation in a fixed cell, 12 runs (80 atoms, 18 k-points, spin-polarised): from 2.8 min (4 steps) to 6.4 min (5 steps) on 16 vCPUs (AMD EPYC), summing to 58 min.", "Together these used 46 vCPU-hours.", "Its runs, timed or not, include those on the perfect crystal, but not any shared ones behind its elements' energies and its competing phases."]}}